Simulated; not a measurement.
{"series": "Ions by the loss of I from SiClₙBrI, in the gas", "what_changes": "the number of Cl ligands, n", "about": "These values are gathered from the members' own records, and the series may have further members that aren't given here. A pair of members is compared in the methods that have both. The methods disagree on it if two put it in opposite orders, each by more than any stated margin, and it's otherwise too close to tell if one is within that margin. Signs are counted likewise. A percentage is null where the mean size is within the margin. Agreement between methods doesn't show that they're right.", "quantities": [{"quantity": "the threshold at 0 K of dissociative attachment, with the electron on what is lost, in eV", "methods_and_checks": ["A threshold is the least energy that an electron has to bring for the parts at rest, with no barrier or resonance calculated, and a negative one means that the step gives out energy. Single points in PySCF, in a triple-zeta basis with diffuse functions (quadruple zeta for CCSD(T)), on ωB97X-D3(BJ) structures, with a shared spin–orbit shift and, unless the value is vertical, zero-point energy. A member may never have been made. Each ion has the lowest form that any start reached. Other isomers weren't searched for, and may lie lower. Thresholds of attachment aren't checked against measurements."], "members": [{"member": "e⁻ + SiBrI → SiBr + I⁻", "ωB97M-V": -0.05, "PBE0-D3(BJ)": -0.03, "r²SCAN-D4": -0.08, "B2GP-PLYP-D3(BJ)": -0.02, "CCSD(T)": -0.12}, {"member": "e⁻ + SiClBrI → SiClBr + I⁻", "ωB97M-V": -1.71, "PBE0-D3(BJ)": -1.33, "r²SCAN-D4": -1.29, "B2GP-PLYP-D3(BJ)": -1.43, "CCSD(T)": -1.61}, {"member": "e⁻ + SiCl2BrI → SiCl2Br + I⁻", "ωB97M-V": 0.1, "PBE0-D3(BJ)": 0.04, "r²SCAN-D4": -0.09, "B2GP-PLYP-D3(BJ)": 0.12, "CCSD(T)": 0.07}], "agreement": {"margin": 0.05, "all methods": {"on_each_member's_sign": {"agree": 1, "disagree": 1, "too_close_to_tell": 1}, "on_each_pair's_order": {"agree": 2, "disagree": 0, "too_close_to_tell": 1}}, "PBE0-D3(BJ) against ωB97M-V": {"on_each_member's_sign": {"agree": 1, "disagree": 0, "too_close_to_tell": 2}, "on_each_pair's_order": {"agree": 3, "disagree": 0}, "mean_difference": 0.113, "mean_absolute_difference_as_percent_of_the_mean_size": 24.7, "mean_absolute_difference_in_changes_between_members_as_percent_of_their_mean_size": 24.3}, "r²SCAN-D4 against ωB97M-V": {"on_each_member's_sign": {"agree": 1, "disagree": 1, "too_close_to_tell": 1}, "on_each_pair's_order": {"agree": 2, "disagree": 0, "too_close_to_tell": 1}, "mean_difference": 0.0667, "mean_absolute_difference_as_percent_of_the_mean_size": 34.4, "mean_absolute_difference_in_changes_between_members_as_percent_of_their_mean_size": 33.7}, "B2GP-PLYP-D3(BJ) against ωB97M-V": {"on_each_member's_sign": {"agree": 2, "disagree": 0, "too_close_to_tell": 1}, "on_each_pair's_order": {"agree": 3, "disagree": 0}, "mean_difference": 0.11, "mean_absolute_difference_as_percent_of_the_mean_size": 17.7, "mean_absolute_difference_in_changes_between_members_as_percent_of_their_mean_size": 14.4}, "CCSD(T) against ωB97M-V": {"on_each_member's_sign": {"agree": 2, "disagree": 0, "too_close_to_tell": 1}, "on_each_pair's_order": {"agree": 3, "disagree": 0}, "mean_difference": 0.0, "mean_absolute_difference_as_percent_of_the_mean_size": 10.8, "mean_absolute_difference_in_changes_between_members_as_percent_of_their_mean_size": 9.4}}}, {"quantity": "the threshold at 0 K of dissociative ionisation, in eV", "methods_and_checks": ["A threshold is the least energy that an electron has to bring for the parts at rest, with no barrier or resonance calculated, and a negative one means that the step gives out energy. Single points in PySCF, in a triple-zeta basis with diffuse functions (quadruple zeta for CCSD(T)), on ωB97X-D3(BJ) structures, with a shared spin–orbit shift and, unless the value is vertical, zero-point energy. A member may never have been made. Each ion has the lowest form that any start reached. Other isomers weren't searched for, and may lie lower. The check that follows covers only the members that are marked as within it. On 16 measured thresholds of dissociative ionisation (of halomethanes, three hydrides and three carbonyls), ωB97M-V is off by a mean of 0.25 eV (2.1%), which passes the limit of 3% that was set beforehand, as do its trends."], "members": [{"member": "e⁻ + SiBrI → SiBr⁺ + I + 2 e⁻", "ωB97M-V": 9.98, "PBE0-D3(BJ)": 10.33, "r²SCAN-D4": 10.35, "B2GP-PLYP-D3(BJ)": 10.12, "CCSD(T)": 10.09}, {"member": "e⁻ + SiClBrI → SiClBr⁺ + I + 2 e⁻", "ωB97M-V": 10.65, "PBE0-D3(BJ)": 10.92, "r²SCAN-D4": 10.87, "B2GP-PLYP-D3(BJ)": 10.79, "CCSD(T)": 10.76}, {"member": "e⁻ + SiCl2BrI → SiCl2Br⁺ + I + 2 e⁻", "ωB97M-V": 10.7, "PBE0-D3(BJ)": 10.86, "r²SCAN-D4": 10.79, "B2GP-PLYP-D3(BJ)": 10.77, "CCSD(T)": 10.75}], "agreement": {"margin": 0.05, "all methods": {"on_each_member's_sign": {"agree": 3, "disagree": 0}, "on_each_pair's_order": {"agree": 2, "disagree": 0, "too_close_to_tell": 1}}, "PBE0-D3(BJ) against ωB97M-V": {"on_each_member's_sign": {"agree": 3, "disagree": 0}, "on_each_pair's_order": {"agree": 2, "disagree": 0, "too_close_to_tell": 1}, "mean_difference": 0.26, "mean_absolute_difference_as_percent_of_the_mean_size": 2.5, "mean_absolute_difference_in_changes_between_members_as_percent_of_their_mean_size": 26.4}, "r²SCAN-D4 against ωB97M-V": {"on_each_member's_sign": {"agree": 3, "disagree": 0}, "on_each_pair's_order": {"agree": 2, "disagree": 0, "too_close_to_tell": 1}, "mean_difference": 0.227, "mean_absolute_difference_as_percent_of_the_mean_size": 2.2, "mean_absolute_difference_in_changes_between_members_as_percent_of_their_mean_size": 38.9}, "B2GP-PLYP-D3(BJ) against ωB97M-V": {"on_each_member's_sign": {"agree": 3, "disagree": 0}, "on_each_pair's_order": {"agree": 2, "disagree": 0, "too_close_to_tell": 1}, "mean_difference": 0.117, "mean_absolute_difference_as_percent_of_the_mean_size": 1.1, "mean_absolute_difference_in_changes_between_members_as_percent_of_their_mean_size": 9.7}, "CCSD(T) against ωB97M-V": {"on_each_member's_sign": {"agree": 3, "disagree": 0}, "on_each_pair's_order": {"agree": 2, "disagree": 0, "too_close_to_tell": 1}, "mean_difference": 0.09, "mean_absolute_difference_as_percent_of_the_mean_size": 0.9, "mean_absolute_difference_in_changes_between_members_as_percent_of_their_mean_size": 8.3}}}, {"quantity": "the threshold at 0 K of dissociative attachment, with the electron on what remains, in eV", "methods_and_checks": ["A threshold is the least energy that an electron has to bring for the parts at rest, with no barrier or resonance calculated, and a negative one means that the step gives out energy. Single points in PySCF, in a triple-zeta basis with diffuse functions (quadruple zeta for CCSD(T)), on ωB97X-D3(BJ) structures, with a shared spin–orbit shift and, unless the value is vertical, zero-point energy. A member may never have been made. Each ion has the lowest form that any start reached. Other isomers weren't searched for, and may lie lower. Thresholds of attachment aren't checked against measurements."], "members": [{"member": "e⁻ + SiBrI → SiBr⁻ + I", "ωB97M-V": 1.64, "PBE0-D3(BJ)": 1.52, "r²SCAN-D4": 1.45, "B2GP-PLYP-D3(BJ)": 1.61, "CCSD(T)": 1.46}, {"member": "e⁻ + SiClBrI → SiClBr⁻ + I", "ωB97M-V": -0.01, "PBE0-D3(BJ)": 0.21, "r²SCAN-D4": 0.24, "B2GP-PLYP-D3(BJ)": 0.17, "CCSD(T)": 0.01}, {"member": "e⁻ + SiCl2BrI → SiCl2Br⁻ + I", "ωB97M-V": -0.07, "PBE0-D3(BJ)": 0.14, "r²SCAN-D4": 0.14, "B2GP-PLYP-D3(BJ)": 0.11, "CCSD(T)": 0.02}], "agreement": {"margin": 0.05, "all methods": {"on_each_member's_sign": {"agree": 1, "disagree": 1, "too_close_to_tell": 1}, "on_each_pair's_order": {"agree": 2, "disagree": 0, "too_close_to_tell": 1}}, "PBE0-D3(BJ) against ωB97M-V": {"on_each_member's_sign": {"agree": 1, "disagree": 1, "too_close_to_tell": 1}, "on_each_pair's_order": {"agree": 3, "disagree": 0}, "mean_difference": 0.103, "mean_absolute_difference_as_percent_of_the_mean_size": 32.0, "mean_absolute_difference_in_changes_between_members_as_percent_of_their_mean_size": 19.9}, "r²SCAN-D4 against ωB97M-V": {"on_each_member's_sign": {"agree": 1, "disagree": 1, "too_close_to_tell": 1}, "on_each_pair's_order": {"agree": 3, "disagree": 0}, "mean_difference": 0.09, "mean_absolute_difference_as_percent_of_the_mean_size": 37.8, "mean_absolute_difference_in_changes_between_members_as_percent_of_their_mean_size": 25.7}, "B2GP-PLYP-D3(BJ) against ωB97M-V": {"on_each_member's_sign": {"agree": 1, "disagree": 1, "too_close_to_tell": 1}, "on_each_pair's_order": {"agree": 3, "disagree": 0}, "mean_difference": 0.11, "mean_absolute_difference_as_percent_of_the_mean_size": 22.7, "mean_absolute_difference_in_changes_between_members_as_percent_of_their_mean_size": 12.3}, "CCSD(T) against ωB97M-V": {"on_each_member's_sign": {"agree": 1, "disagree": 0, "too_close_to_tell": 2}, "on_each_pair's_order": {"agree": 2, "disagree": 0, "too_close_to_tell": 1}, "mean_difference": -0.0233, "mean_absolute_difference_as_percent_of_the_mean_size": 16.9, "mean_absolute_difference_in_changes_between_members_as_percent_of_their_mean_size": 15.8}}}]}